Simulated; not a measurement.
{"formula": "FeGeOS", "space_group": "Pca2_1", "property": "electric field gradients and quadrupole couplings", "method": {"name": "r²SCAN", "program": "dft", "known_error": "In our tests on 74 crystals, none a known magnet or with a U, 83 quadrupole couplings lay typically 10% from the measured ones, but small ones can be far off, and in four salts with nearly degenerate d orbitals Fe's Mössbauer splittings were mostly 1.6 to 3 times too large."}, "notes": ["The gradients are for atoms at rest. Vzz is the tensor's principal value of largest size. A coupling is the size of eQVzz/h, for the isotope's tabulated quadrupole moment Q (Stone, IAEA, INDC(NDS)-0833, 2021).", "The remaining notes are on the crystal's structure and ground state.", "r²SCAN can choose the wrong magnetic order, or give one to a crystal that really has none."], "caution": "Some of these results are doubtful; see the notes after them.", "values": {"sites": {"Fe": {"Vzz_1e21_V_per_m2": 12.0, "asymmetry": 0.71}, "Ge": {"Vzz_1e21_V_per_m2": -13.0, "asymmetry": 0.53, "isotope": "73Ge", "quadrupole_coupling_size_MHz": 61.7, "highest_NQR_line_MHz": 10.0}, "O": {"Vzz_1e21_V_per_m2": -8.33, "asymmetry": 0.8, "Vzz_axis": "at 89° to its shortest bond (to Ge)", "isotope": "17O", "quadrupole_coupling_size_MHz": 5.16, "highest_NQR_line_MHz": 1.41}, "S": {"Vzz_1e21_V_per_m2": 4.13, "asymmetry": 0.32, "isotope": "33S", "quadrupole_coupling_size_MHz": 6.94, "highest_NQR_line_MHz": 3.53}}}, "structure": {"cell": {"a": 7.645, "b": 6.8, "c": 5.331}, "sites": [["Fe", "4a", 0.0912, 0.1419, 0], ["Ge", "4a", 0.1106, 0.6209, 0.1099], ["O", "4a", 0.032, 0.4106, 0.9079], ["S", "4a", 0.097, 0.1292, 0.4456]], "relaxed_in": "r²SCAN", "starting_structure": "a calculated one from the Open Quantum Materials Database"}, "ground_state": {"method": "r²SCAN", "program": "dft", "energy_above_hull_meV_per_atom": 203, "magnetic_order": "antiferromagnetic"}, "notes_on_the_results": {"notes": ["By Löwdin's projections, O's p orbital along the axis of Vzz holds 1.83 electrons, and the two across it 1.61 each on average. These counts move charge from anions to cations, so they compare only between sites with like neighbours, and to about 0.03 electron. In our tests such counts followed large changes of a gradient, but not always those of about 10%.", "The gradients are those of the magnetic state, whose order, uneven filling of the orbitals or slight distortion can give a site a gradient or an asymmetry that the structure's symmetry forbids. Where it makes a site's atoms differ, the largest is given. Vzz runs from +11.5 to +12.0 at Fe and from +3.70 to +4.13 at S. An NQR line leaves out the hyperfine field of that order, which would split it.", "Where the asymmetry is near 1, Vzz's sign and axis say little.", "The remaining notes are on the crystal's structure and ground state.", "Another structure of this formula, one from OQMD in space group P2_12_12_1, lies 35 meV per atom below the crystal.", "In its magnetic order, a distortion shifts atoms by up to 0.01 Å, which is averaged out in the structure that is given.", "Without a U, the gap in r²SCAN of a compound with moments on an open d shell can be several times too narrow."]}, "run_times": {"this_property": ["r²SCAN single point with electric field gradients (32 atoms, 72 k-points, spin-polarised): 2.6 min on 16 vCPUs (Intel Xeon).", "r²SCAN single point (32 atoms, 72 k-points, spin-polarised): 3.0 min on 16 vCPUs (Intel Xeon).", "Together these used 89 vCPU-minutes."]}}